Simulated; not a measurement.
{"formula": "Rb3WF8", "space_group": "Cmc2_1", "property": "orbital make-up of the electronic states", "method": {"name": "r²SCAN+U (U = 3 eV on W), with Löwdin's projections of the states", "program": "our DFT code", "known_error": "In our tests on eleven compounds of Cr to Ni, VASP's U, which acts on other orbitals than our DFT code's, gave the d states 1 to 9 points more of the valence edge, in one made the lowest empty state another band's, and moved the d states' centre up by up to 0.4 eV and the anion's p down by up to 0.6 in the five where those were compared, while another choice of orbitals often changes a share by 10 to 60% of itself."}, "notes": ["Our DFT code projects the states on free atoms' orbitals, made orthogonal by Löwdin's method, and our own script averages over energy, so counts and shares are approximate.", "A shell's centre is the mean energy of the middle 80% of its filled states, over all its element's atoms, and its marks are the means around their 10% and 90% points. Its count includes its share of the bonds, so a formally empty shell has one too.", "What a shell has below the lowest energy that is counted, as in the 2s bands of N, O and F, is left out, so its count can be short.", "Energies are from the valence-band top, and states are counted down to −12 eV, or −17 for Rb 4p. A shell may have gaps between its marks, so its centre is a mean and needn't be a level. Weight in a distant band can pull a mark far out, and the centre too.", "The U lowers the filled states of the shell that it acts on and raises the empty ones, so these figures depend on its size.", "The shares of the highest filled and the lowest empty state are means over any states that are degenerate with them. Those within 0.3 eV can differ, since a flatter band nearby can outweigh that state.", "The rest of the states lies in shells that aren't named, such as most elements' outer s, or in no orbital, as between the atoms. Most metals' empty p shells aren't projected on, so their neighbours' counts and shares take in part of that weight.", "These states are calculated without spin–orbit coupling, which would split Rb 4p and W 5d.", "The remaining notes are on the crystal's structure and ground state.", "The gap in r²SCAN+U may be too narrow, but a U on Mo or W can also open a gap in a crystal that is really a metal.", "The magnetic orders were compared without spin–orbit coupling, which is strong on W, and can change which is lowest.", "r²SCAN+U can choose the wrong magnetic order, or give one to a crystal that really has none.", "A U can give moments to a compound with one d electron that really has none, as it does the metal SrVO₃, and VO₂, whose ions really pair.", "With a U, an order of the d orbitals can distort a crystal far more than it really does."], "caution": "The crystal's structure or ground state is in some doubt; see the notes after the results.", "values": {"filled_shells": {"Rb 4p": {"electrons_per_atom": 6.0, "centre_eV": -9.19, "lower_mark_eV": -9.4, "upper_mark_eV": -8.7}, "W 5d": {"electrons_per_atom": 2.9, "centre_eV": -5.65, "lower_mark_eV": -7.0, "upper_mark_eV": 0.0}, "F 2p": {"electrons_per_atom": 5.6, "centre_eV": -4.41, "lower_mark_eV": -6.7, "upper_mark_eV": -2.0}}, "shares_within_0.3_eV_of_the_valence_band_top_percent": {"W 5d": 59, "F 2p": 38, "the rest": 4}, "shares_within_0.3_eV_of_the_conduction_band_bottom_percent": {"W 5d": 73, "F 2p": 23, "the rest": 5}, "shares_of_the_highest_filled_state_percent": {"W 5d": 58, "F 2p": 39, "the rest": 3}, "shares_of_the_lowest_empty_state_percent": {"W 5d": 73, "F 2p": 22, "the rest": 5}, "other_spins_edge_below_the_valence_band_top_eV": 1.18, "other_spins_edge_above_the_conduction_band_bottom_eV": 0.59, "top_and_bottom_have_opposite_spins": false}, "structure": {"cell": {"a": 8.601, "b": 14.736, "c": 6.546}, "sites": [["Rb", "4a", 0, 0.1573, 0], ["Rb", "8b", 0.2321, 0.078, 0.4962], ["W", "4a", 0, 0.3359, 0.5035], ["F", "4a", 0, 0.0003, 0.7421], ["F", "4a", 0, 0.2063, 0.4271], ["F", "4a", 0, 0.3388, 0.2055], ["F", "4a", 0, 0.44, 0.6883], ["F", "8b", 0.1453, 0.2831, 0.699], ["F", "8b", 0.1944, 0.3951, 0.4219]], "relaxed_in": "r²SCAN+U (U = 3 eV on W)", "starting_structure": "a guess, made by putting other elements into another crystal's structure, and relaxing or resizing it with learned potentials"}, "ground_state": {"method": "r²SCAN+U", "program": "our DFT code", "energy_above_hull_meV_per_atom": 0, "magnetic_order": "ferromagnetic", "kind_of_order_is_decided_in_this_method": false}, "notes_on_the_results": {"notes": ["The highest energy at which Rb 4p holds most of the states is −8.96 eV, and the next band begins 1.80 eV above that.", "The remaining notes are on the crystal's structure and ground state.", "The crystal's relaxation began in space group P6_3mc with 24 atoms in the primitive cell, and didn't keep that symmetry.", "The magnetic order is undecided, since the lowest states are too close to rank with confidence.", "The electrons with a U may settle in several states, and this is the lowest that a search found in this cell."]}, "run_times": {"this_property": ["Our DFT code, r²SCAN+U single point with density of states (24 atoms, 4×4×4 k-mesh, 576-point k-mesh for the density of states, spin-polarised): 4.2 min on 16 vCPUs (Intel Xeon)."]}}